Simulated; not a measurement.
{"formula": "TeO2", "space_group": "P4_12_12", "property": "the electronic and static permittivities, Born charges and optical vibrations at Γ", "method": {"name": "the dielectric response, starting from the crystal as relaxed in r²SCAN+D4", "program": "our DFT code", "run_in": "r²SCAN+D4", "as_run": ["Our DFT code calculated the response to a field by perturbation theory in r²SCAN, and the vibrations at Γ from displacements in r²SCAN+D4, for the relaxed crystal."], "by_quantity": ["birefringence: r²SCAN, of the electrons alone, at long wavelengths; in size", "electronic permittivity: r²SCAN", "refractive index: r²SCAN, of the electrons alone, at long wavelengths"], "in_general": "Perturbation theory gives the electronic permittivity and, except in most magnets, the Born charges. Where it can't take the ground state's functional, another stands in. Harmonic vibrations give the ions' part. Against measurements, r²SCAN's electronic permittivity was typically 5% off (HSE06's 2%), at worst 31% high or 66% low, and the top frequency 3%. Across 120 crystals, r²SCAN's static permittivity was typically 4% off below 20, and 21% above. Our DFT code gives the electrons' response and force constants. A repeat uses VASP. Our own scripts take slopes where runs give only forces or Berry phases, impose symmetry and sum rules, find the modes, and apply Gonze and Lee's formulas."}, "notes": ["Our DFT code calculated the response to a field by perturbation theory in r²SCAN, and the vibrations at Γ from displacements in r²SCAN+D4, for the relaxed crystal."], "values": {"electronic_permittivity": "5.11 (in r²SCAN)", "static_permittivity": 21.5, "refractive_index": "2.261 (in r²SCAN)", "birefringence": "0.146 (in r²SCAN)", "lowest_optical_vibration_at_Γ_in_cm⁻¹": 58, "highest_vibration_at_Γ_without_the_longitudinal_shift_in_cm⁻¹": 779, "highest_vibration_at_Γ_with_the_longitudinal_shift_in_cm⁻¹": 802}, "structure": {"cell": {"a": 4.806, "c": 7.646}, "sites": [["Te", "4a", 0.026, 0.026, 0], ["O", "8b", 0.1381, 0.2597, 0.1854]], "relaxed_in": "r²SCAN+D4", "starting_structure": "a measured one from the Crystallography Open Database"}, "notes_on_the_results": {"notes": ["Electronic permittivity ε∞, with the ions held: 4.89 in the plane of a and b and 5.56 along c, with a mean of 5.11. Well below the gap and above the vibrations, the mean gives a refractive index of 2.261, and the birefringence is 0.146, with the higher index for a field along c.", "Born charges in e, as means over directions: Te +4.91 (principal values +3.12, +4.89 and +6.73), O −2.46 (principal values −4.45, −1.77 and −1.14).", "Static permittivity, with the ions free and the cell held: 20.3 in the plane of a and b and 23.9 along c, with a mean of 21.5. Of the 16.4 that the ions add to the mean, 4.40 comes from the vibration at 176 cm⁻¹ (kinetic energy 63% Te and 37% O), 3.39 from that at 83 cm⁻¹ (78% Te and 22% O) and 2.56 from that at 298 cm⁻¹ (85% O and 15% Te). The polar vibrations' mean frequency, weighted by what each adds and taken over inverse squares, is 145 cm⁻¹.", "Optical vibrations at Γ, without the longitudinal shift, run from 58 to 779 cm⁻¹, and number 33. The lowest one's kinetic energy is 51% Te and 49% O, and the highest one's 95% O. With the field that a long polar wave brings, the highest frequency in any direction is 802 cm⁻¹."]}, "run_times": {"this_calculation": ["Our DFT code, r²SCAN+D4 finite-difference Γ-point phonons with their ground state (12 atoms, 75 k-points): 74 s on 4 vCPUs (AMD EPYC 9R45).", "Our DFT code, r²SCAN DFPT permittivity and Born charges with their ground state (12 atoms, 75 k-points, 144-point k-mesh for the field's response in a reduced basis): 3.0 min on 4 vCPUs (Intel Xeon 6975P-C).", "Together these used 17 vCPU-minutes."]}}